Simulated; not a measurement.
{"formula": "C15H18N4O3", "space_group": "P2_1", "property": "relaxed structure and formation energy", "method": {"name": "r²SCAN+rVV10", "program": "dft", "known_error": "On molecular and organic crystals with hydrogen in our tests, none with a Hubbard U, it put 14 formation energies 0.1 eV per atom below their measured enthalpies, and made volumes 5% too small, on average. Its competing phases and elements may have used any of our builds. Put on one zero, their energies agreed within 0.13 meV per atom in nine of ten, but about one magnetic run in fifty ended in another state."}, "notes": ["The hull is built from a list of measured and predicted phases of these elements, in the same method. Most of those were relaxed by a learned potential and then loosely by DFT, which in a few left the potential's cell as it was.", "The formation energy leaves out zero-point energy, which matters with so much hydrogen.", "The cohesive energy is relative to free atoms, and not to free molecules.", "An organic compound can lie far above the hull and still keep, since its bonds change only over high barriers.", "The groups are judged by their atoms' distances, and leave out bonds to metals.", "A label such as C1 counts that element's sites, in the structure's order.", "The formation energy is relative to graphite, H₂ molecules, O₂ molecules and N₂ molecules.", "Our list of phases has no other structure of this formula, so none was compared.", "In a crystal of molecules, the gap in r²SCAN+rVV10 was typically 35 to 45% narrower than by G₀W₀ in our tests."], "values": {"formation_energy_eV_per_atom": -0.135, "energy_above_hull_meV_per_atom": 256, "cohesive_energy_eV_per_atom": 4.77, "band_gap_eV": 3.39, "gap_is_direct": true, "least_direct_gap_eV": 3.39, "density_g_per_cm3": 1.44, "volume_Å3_per_atom": 8.72, "magnetic_order": "none", "covalent_groups_of_non_metals_per_formula_unit": {"C15H18N4O3": 1}, "dimensions_of_bonding": 0, "is_polar": true, "nearest_neighbours_Å": {"C–H": 1.08, "N–N": 1.14, "C–O": 1.23, "C–N": 1.35, "C–C": 1.39}, "neighbours": {"C1 and C3": "1 H at 1.08 Å and 2 C at 1.39 to 1.40 Å (C–C–C 119 to 120°)", "C2 and C6": "1 O at 1.35 to 1.36 Å and 2 C at 1.39 to 1.40 Å", "C4 and C8": "3 C at 1.39 to 1.51 Å", "C5, C10 and C14": "2 H at 1.09 to 1.10 Å (107° apart) and 2 C at 1.50 to 1.53 Å (C–C–C 109 to 113°)", "C7": "2 H at 1.09 Å (108° apart), 1 N at 1.45 Å and 1 C at 1.52 Å (N–C–C 109°)", "C9 and C11": "3 H at 1.09 Å and 1 O at 1.43 Å", "C12 and C13": "1 H at 1.10 Å, 1 N at 1.46 to 1.47 Å and 2 C at 1.51 to 1.53 Å", "C15": "1 O at 1.23 Å, 1 N at 1.35 Å (O–C–N 124°) and 1 C at 1.53 Å", "H1, H2, H3, H4, H5, H6, H7, H8, H9, H10, H11, H12, H13, H14, H15, H16, H17 and H18": "1 C at 1.08 to 1.10 Å", "O1 and O2": "2 C at 1.35 to 1.43 Å (118° apart)", "O3": "1 C at 1.23 Å", "N1": "1 N at 1.14 Å", "N2": "1 N at 1.22 Å and 1 C at 1.46 Å (N–N–C 119°)", "N3": "2 N at 1.14 and 1.22 Å (170° apart)", "N4": "3 C (1 at 1.35, 1 at 1.45 and 1 at 1.47 Å)"}, "lowest_mixture_of_other_formulas": [{"formula": "NH3·H2O", "space_group": "Pbca", "share_of_atoms": 0.525, "formation_energy_eV_per_atom": -0.675}, {"formula": "C", "share_of_atoms": 0.375}, {"formula": "NH3", "space_group": "P2_13", "share_of_atoms": 0.1, "formation_energy_eV_per_atom": -0.365, "structure_is_from": "the Materials Project"}], "energy_above_that_mixture_meV_per_atom": 256}, "structure": {"cell": {"a": 7.496, "b": 9.212, "c": 10.155, "beta": 95.72}, "sites": [["C", "2a", 0.0058, 0, 0.0659], ["C", "2a", 0.049, 0.0584, 0.1914], ["C", "2a", 0.0607, 0.6642, 0.7595], ["C", "2a", 0.1426, 0.5504, 0.0137], ["C", "2a", 0.1815, 0.4999, 0.1542], ["C", "2a", 0.2115, 0.7121, 0.8396], ["C", "2a", 0.2396, 0.6296, 0.2405], ["C", "2a", 0.2522, 0.6583, 0.9685], ["C", "2a", 0.272, 0.083, 0.3747], ["C", "2a", 0.2511, 0.1897, 0.8872], ["C", "2a", 0.3024, 0.8642, 0.6671], ["C", "2a", 0.3005, 0.2915, 0.778], ["C", "2a", 0.4129, 0.7166, 0.0528], ["C", "2a", 0.4118, 0.1509, 0.9862], ["C", "2a", 0.4664, 0.238, 0.7164], ["H", "2a", 0.0287, 0.7092, 0.6618], ["H", "2a", 0.0634, 0.4488, 0.1887], ["H", "2a", 0.0935, 0.9189, 0.0293], ["H", "2a", 0.133, 0.7111, 0.2366], ["H", "2a", 0.1435, 0.2392, 0.9361], ["H", "2a", 0.1812, 0.0791, 0.4524], ["H", "2a", 0.1751, 0.9218, 0.6465], ["H", "2a", 0.1962, 0.0915, 0.8386], ["H", "2a", 0.2724, 0.5992, 0.3433], ["H", "2a", 0.2888, 0.4182, 0.1628], ["H", "2a", 0.2992, 0.1964, 0.3518], ["H", "2a", 0.3099, 0.7743, 0.5975], ["H", "2a", 0.327, 0.4014, 0.8179], ["H", "2a", 0.3965, 0.0283, 0.409], ["H", "2a", 0.4126, 0.9389, 0.6566], ["H", "2a", 0.3926, 0.1868, 0.0861], ["H", "2a", 0.4176, 0.8342, 0.037], ["H", "2a", 0.4289, 0.0333, 0.9897], ["O", "2a", 0.2006, 0.0065, 0.259], ["O", "2a", 0.326, 0.8146, 0.8009], ["O", "2a", 0.4725, 0.2357, 0.5959], ["N", "2a", 0.1286, 0.4423, 0.4893], ["N", "2a", 0.1451, 0.2948, 0.6786], ["N", "2a", 0.1496, 0.3737, 0.5825], ["N", "2a", 0.401, 0.6911, 0.1945]], "relaxed_in": "r²SCAN+rVV10", "before_relaxation": {"source": "a measured one from the Crystallography Open Database", "space_group": "P2_1", "cell": {"a": 7.668, "b": 9.375, "c": 10.189, "beta": 95.62}, "sites": [["C", "2a", 0.0027, 0, 0.0614], ["C", "2a", 0.0446, 0.0556, 0.1862], ["C", "2a", 0.0606, 0.659, 0.7638], ["C", "2a", 0.1409, 0.5507, 0.0182], ["C", "2a", 0.1789, 0.5035, 0.1595], ["C", "2a", 0.2067, 0.7081, 0.8434], ["C", "2a", 0.2389, 0.6295, 0.244], ["C", "2a", 0.2474, 0.657, 0.9713], ["C", "2a", 0.2647, 0.0738, 0.371], ["C", "2a", 0.265, 0.1876, 0.8901], ["C", "2a", 0.3, 0.8532, 0.6684], ["C", "2a", 0.3092, 0.2856, 0.7795], ["C", "2a", 0.4058, 0.7153, 0.0546], ["C", "2a", 0.4236, 0.1528, 0.9872], ["C", "2a", 0.4696, 0.2315, 0.7159], ["H", "2a", 0.0335, 0.6955, 0.6772], ["H", "2a", 0.072, 0.4619, 0.1912], ["H", "2a", 0.073, 0.9264, 0.0299], ["H", "2a", 0.1461, 0.7032, 0.2391], ["H", "2a", 0.1741, 0.2333, 0.9384], ["H", "2a", 0.18, 0.0709, 0.437], ["H", "2a", 0.1851, 0.8978, 0.6468], ["H", "2a", 0.2155, 0.0976, 0.8516], ["H", "2a", 0.2631, 0.5992, 0.3371], ["H", "2a", 0.2712, 0.4292, 0.1657], ["H", "2a", 0.2892, 0.1732, 0.3496], ["H", "2a", 0.3103, 0.7692, 0.6125], ["H", "2a", 0.3321, 0.3841, 0.8147], ["H", "2a", 0.3735, 0.0268, 0.4063], ["H", "2a", 0.3924, 0.9216, 0.6531], ["H", "2a", 0.4037, 0.1908, 0.0752], ["H", "2a", 0.4089, 0.8208, 0.0413], ["H", "2a", 0.4357, 0.0479, 0.995], ["O", "2a", 0.1935, 0.0012, 0.2542], ["O", "2a", 0.3177, 0.8111, 0.8038], ["O", "2a", 0.4723, 0.2266, 0.5957], ["N", "2a", 0.137, 0.4364, 0.4955], ["N", "2a", 0.1538, 0.2866, 0.6821], ["N", "2a", 0.1568, 0.3671, 0.5873], ["N", "2a", 0.3984, 0.6879, 0.1963]]}}, "measured": ["Measured at 110 K: a = 7.668 Å, b = 9.375 Å, c = 10.189 Å and β = 95.62° (Liu and Romo, Organic letters, 2009; COD 1503804). The relaxed volume is 4.3% smaller. In the measured cell, the relaxed fractional coordinates put every atom but H within 0.11 Å of its measured place, and every H within 0.24 Å. A measured place of H is often rough, above all where it was found with X-rays, which hardly see H and put it too near the atom that it is bonded to."], "notes_on_the_results": {"notes": ["DFT reaches this structure both by itself and after a learned potential has taken the relaxation's first steps. No distortion of lower symmetry was looked for, except any that an order of spins or orbitals brings, so the crystal may be unstable against one.", "The strongest bonds, judged by their lengths, form separate C₁₅H₁₈O₃N₄ groups, and the shortest contact between those is H–H at 1.90 Å. Between atoms other than H it is C–O at 2.93 Å.", "No moments survive from a start with parallel spins.", "The band gap is direct, at Γ. The conduction bands are as low at the zone-boundary point k = (0.5, 0, −0.5), to within 0.01 eV. Here k is in the reciprocal axes of the conventional cell."]}, "run_times": {"relaxation_and_ground_state": ["The learned potential PET-MAD, first guess at the structure, which DFT may not use (80 atoms): 48 s on 4 vCPUs (Intel Xeon).", "r²SCAN+rVV10 single point, 2 runs (80 atoms, 12 k-points, spin-polarised): 14 to 15 s each on 16 vCPUs (AMD EPYC).", "r²SCAN+rVV10 relaxation, 3 runs (80 atoms): from 34 s (12 k-points, 14 steps) to 37 s (12 k-points, 11 steps) on 16 vCPUs, summing to 1.8 min.", "r²SCAN+rVV10 single point with band energies, 2 runs (80 atoms, 18 k-points): 28 s (bands at 20 k-points) and 89 s (bands at 60 k-points) on 16 vCPUs (Intel Xeon).", "Together these used 70 vCPU-minutes."]}}